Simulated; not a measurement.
{"formula": "Ba3InAlGe2", "space_group": "Imm2", "property": "orbital make-up of the electronic states", "method": {"name": "r²SCAN, with Löwdin's projections of the states", "program": "our DFT code", "known_error": "In our tests on 61 crystals, our DFT code and VASP agreed within 0.05 eV on a centre and 1 point on a share nine times in ten, but another choice of orbitals often changes a share by 10 to 60% of itself, and typically moves a centre by 0.1 eV, or by 0.3 for an early metal's d and 0.7 for a metal's p."}, "notes": ["Our DFT code projects the states on free atoms' orbitals, made orthogonal by Löwdin's method, and our own script averages over energy, so counts and shares are approximate.", "A shell's centre is the mean energy of the middle 80% of its filled states, over all its element's atoms, and its marks are the means around their 10% and 90% points. Its count includes its share of the bonds, so a formally empty shell has one too.", "Energies are from the Fermi level, and states are counted down to −17 eV. A shell may have gaps between its marks, so its centre is a mean and needn't be a level. Weight in a distant band can pull a mark far out, and the centre too.", "Densities of states are of both spins, and are converged to about 5%, except beside narrow peaks and in dips. Those at the Fermi level are averaged over about 0.1 eV, so beside a steep edge they take in its tail.", "The rest of the states lies in shells that aren't named, such as most elements' outer s, or in no orbital, as between the atoms. Most metals' empty p shells aren't projected on, so their neighbours' counts and shares take in part of that weight.", "The empty d shell of Ba is projected on for the shares, and not for the counts.", "The d shell of Ba is wide enough to take in part of the neighbours' states, so its weight at the Fermi level can be too high.", "These states are calculated without spin–orbit coupling, which would split Ba 5p and In 5p."], "values": {"filled_shells": {"Ba 5p": {"electrons_per_atom": 6.0, "centre_eV": -14.02, "lower_mark_eV": -14.4, "upper_mark_eV": -13.6}, "In 5s": {"electrons_per_atom": 1.2, "centre_eV": -5.75, "lower_mark_eV": -8.6, "upper_mark_eV": -3.0}, "In 5p": {"electrons_per_atom": 2.5, "centre_eV": -2.38, "lower_mark_eV": -8.7, "upper_mark_eV": -0.4}, "Al 3p": {"electrons_per_atom": 2.5, "centre_eV": -2.57, "lower_mark_eV": -8.9, "upper_mark_eV": -0.4}, "Ge 4s": {"electrons_per_atom": 1.5, "centre_eV": -8.03, "lower_mark_eV": -8.8, "upper_mark_eV": -4.5}, "Ge 4p": {"electrons_per_atom": 3.7, "centre_eV": -1.73, "lower_mark_eV": -4.5, "upper_mark_eV": -0.7}}, "states_at_the_fermi_level_per_eV_per_atom": 0.38, "mean_states_per_eV_per_atom_in_ranges_from_the_fermi_level": {"−1.5 to 0 eV": 0.65, "−0.3 to 0 eV": 0.39, "0 to 0.3 eV": 0.33, "0 to 1.5 eV": 0.57}, "shares_at_the_fermi_level_percent": {"Ba 5d": 60, "Ge 4p": 13, "In 5p": 10, "Al 3p": 10, "In 5s": 1, "Ge 4s": 1, "the rest": 6}, "states_at_the_fermi_level_per_eV_per_atom_of_its_element": {"Ba 5d": 0.54, "In 5s": 0.035, "In 5p": 0.26, "Al 3p": 0.26, "Ge 4s": 0.008, "Ge 4p": 0.17}}, "structure": {"cell": {"a": 4.43, "b": 5.176, "c": 20.357}, "sites": [["Ba", "2a", 0, 0, 0], ["Ba", "2a", 0, 0, 0.369], ["Ba", "2b", 0, 0.5, 0.6824], ["In", "2b", 0, 0.5, 0.2474], ["Al", "2b", 0, 0.5, 0.1158], ["Ge", "2a", 0, 0, 0.5485], ["Ge", "2a", 0, 0, 0.8256]], "relaxed_in": "r²SCAN", "starting_structure": "a calculated one from the Open Quantum Materials Database"}, "ground_state": {"method": "r²SCAN", "program": "our DFT code", "energy_above_hull_meV_per_atom": 17, "magnetic_order": "none"}, "notes_on_the_results": {"notes": ["Within 1.5 eV of the Fermi level the density of states, per eV and atom and averaged over about 0.1 eV, is highest (0.97) at −1.10 eV. It stays above half of that from −2.18 to −0.63 eV, which reaches beyond those 1.5 eV. Within 1.5 eV of the Fermi level it is lowest (0.30) at +0.20 eV."]}, "run_times": {"this_property": ["Our DFT code, r²SCAN single point with density of states, 2 runs (7 atoms, 8×8×8 k-mesh, 15×15×15 k-mesh for the density of states): 74 to 83 s each on 16 vCPUs (AMD EPYC).", "Of these, the runs added for the analysis of the shells (methods run: r²SCAN) used 20 vCPU-minutes.", "Of these, the runs added for the analysis of the Fermi level (methods run: r²SCAN) used 22 vCPU-minutes.", "A calculation may also rest on runs that weren't added for it."]}}